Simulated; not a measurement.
{"conductor": "Mo (bcc)", "boundary": "Σ83 (735)[11-2] symmetric tilt boundary", "disorientation_deg": 42.7, "series": ["The resistance of grain boundaries in Mo (bcc): symmetric tilt about [11-2]", "The resistance of the Σ83 (735)[11-2] symmetric tilt boundary in cubic conductors"], "method": "Landauer transmission at zero bias between two semi-infinite perfect crystals, from plane-wave PAW DFT in our DFT code, in r²SCAN, PBEsol and LAK (the meta-GGA of Lebeda, Aschebrock and Kümmel), all on one structure. The junction's potential comes from a slab of 280 atoms, with about 15 Å or more of each crystal, k-points that span 38 Å or more, a Gaussian smearing of 0.1 eV and no search for lower electronic states. Each crystal's potential comes from a bulk run of its own. The plane waves fade out smoothly around 450 eV in r²SCAN, 300 eV in PBEsol and 570 eV in LAK. The conductance per area, G, is averaged over the electrons' energies at 300 K, with the atoms at rest, and is summed over 344 inequivalent k-points in r²SCAN, which the program refined. With G₁ and G₂ the perfect crystals' ballistic conductances, the specific resistance is 1/G − (1/G₁ + 1/G₂)/2, a formula that takes the arriving electrons' directions to be randomised. 1 fΩ m² is 10⁻¹⁵ Ω m². In r²SCAN, PBEsol and LAK we left out the program's second self-consistent run, at 300 K and on refined k-points.", "structure_found_by": "The clean boundary is flat, ordered and at 0 K. 5,413 trials on interatomic potentials, ranked by the learned potential PET-MAD, proposed its forms. r²SCAN relaxed the best in a periodic bicrystal, whose boundaries are about 13 Å apart, and this is the lowest that ended soundly, or the simplest that ties with it. It was then set between two perfect crystals at r²SCAN's lattice, which were held at the offset of that bicrystal's grains, and r²SCAN relaxed the 19 Å between them again, in a slab with about 7 Å or more of each.", "tests": "On 15 ordered grain boundaries in 11 conductors, 25 Å of each crystal in the slab changed the resistance by at most 0.5%. Relaxing a region about 10 Å thicker around each of those boundaries changed its resistance by at most 2%. As a second code, SIESTA with TBtrans repeated 200 of our smaller ordered boundaries in PBEsol, on the same structures and by the same formula. Of those, 95 had a guest, and 183 were drawn at random. It gave no result on 2 more. Our DFT code's whole resistance differed from SIESTA's by a median 1.3%, and by at most 20%.", "lab_check": "This method missed its lab check. As a share of what measured polycrystals show for each boundary crossed, which is itself uncertain by up to twofold, the median resistance of clean coincidence boundaries was about 90% in Al, 20% in Cu and 20% in Ni. Against less certain measurements it was about 50% in Au and 80% in Mo. Aluminium's coherent twin resisted 9 times as much as in its one measurement, in each of two programs. Earlier studies by this method missed too, as real boundaries in bulk metals resisted more than the calculated ones.", "doubts": ["Some of these results are doubtful; see the notes after them."], "results": {"r²SCAN": {"specific_resistance_fOhm_m2": 0.819, "conductance_per_fOhm_m2": 0.6036, "perfect_crystal's_ballistic_conductance_per_fOhm_m2": 1.19, "percent_of_channels_reflected": 49.4, "program's_estimate_of_the_k_sum's_error_in_the_conductance_percent": 0.8}, "PBEsol": {"specific_resistance_fOhm_m2": 0.784, "conductance_per_fOhm_m2": 0.628, "perfect_crystal's_ballistic_conductance_per_fOhm_m2": 1.24, "percent_of_channels_reflected": 49.2, "program's_estimate_of_the_k_sum's_error_in_the_conductance_percent": 0.7}, "LAK": {"specific_resistance_fOhm_m2": 0.867, "conductance_per_fOhm_m2": 0.5755, "perfect_crystal's_ballistic_conductance_per_fOhm_m2": 1.15, "percent_of_channels_reflected": 49.9, "program's_estimate_of_the_k_sum's_error_in_the_conductance_percent": 0.7}}, "range_across_methods_as_percent_of_their_mean": 10.0, "resistivity_that_one_such_boundary_across_a_line_every_10_nm_would_add_uOhm_cm": {"r²SCAN": 8.19, "PBEsol": 7.84, "LAK": 8.67}, "copper_calculated_likewise": {"boundary": "Σ5 (210)[001] symmetric tilt boundary", "specific_resistance_fOhm_m2": {"r²SCAN": 0.142, "PBEsol": 0.14, "LAK": 0.146}, "this_boundary's_over_that": {"r²SCAN": 5.8, "PBEsol": 5.6, "LAK": 5.9}}, "the_boundary": {"about": "In r²SCAN, for the clean boundary in the periodic bicrystal. A bond joins atoms within 3.8 Å. An atom is disturbed if its neighbours lie, as a root mean square, over a tenth of the shortest bond from their places in either grain.", "lattice_constants_A": [3.151, 3.151, 3.151], "energy_J_m2": 2.1, "excess_volume_A3_per_A2": 0.24, "repeat's_area_A2": 90.4, "the_boundary's_plane_is": "no mirror or glide plane", "disturbed_atoms_per_nm2": 31.0, "net_bonds_missing_per_nm2": 8.8, "shortest_distances_A": {"bicrystal": {"Mo–Mo": 2.4}, "bulk": {"Mo–Mo": 2.73}}}, "its_electrons": {"method": "r²SCAN", "percent_reflected_at_0.15_eV_below_the_Fermi_level_at_it_and_0.15_eV_above": [48, 49, 51], "least_and_most_Bader_charge_e": {"between_the_crystals": {"Mo": [-0.21, 0.1]}, "in_the_lower_crystal": {"Mo": 0.0}}}, "structure": {"repeat_in_the_plane_A": [[7.7178, 0.0, 0.0], [-1.2863, 11.7187, 0.0]], "lower_crystal": {"fills_the_heights_below_A": 3.346, "vectors_A": [[-7.7178, 0.0, 0.0], [1.2863, -11.7187, 0.0], [-1.2863, 2.4002, 0.1729]], "atoms_A": [["Mo", 2.043, 5.828, 6.372]]}, "atoms_between_A": [["Mo", 4.609, 0.183, 3.436], ["Mo", 3.321, 2.586, 3.609], ["Mo", 2.039, 4.984, 3.783], ["Mo", 0.754, 7.385, 3.954], ["Mo", -0.526, 9.78, 4.127], ["Mo", 7.19, 0.463, 4.29], ["Mo", 5.898, 2.863, 4.463], ["Mo", 4.612, 5.26, 4.636], ["Mo", 3.331, 7.656, 4.812], ["Mo", 2.047, 10.058, 4.987], ["Mo", 2.046, 0.742, 5.166], ["Mo", 0.754, 3.145, 5.332], ["Mo", -0.534, 5.542, 5.503], ["Mo", 5.898, 7.941, 5.672], ["Mo", 4.612, 10.337, 5.838], ["Mo", 4.613, 1.026, 6.017], ["Mo", 3.331, 3.424, 6.2], ["Mo", 2.048, 5.824, 6.384], ["Mo", 0.776, 8.225, 6.55], ["Mo", -0.514, 10.626, 6.704], ["Mo", 7.192, 1.307, 6.871], ["Mo", 5.888, 3.714, 7.05], ["Mo", 4.6, 6.119, 7.235], ["Mo", 3.324, 8.506, 7.42], ["Mo", 2.052, 10.907, 7.608], ["Mo", 2.056, 1.604, 7.774], ["Mo", 0.773, 4.006, 7.924], ["Mo", -0.52, 6.402, 8.073], ["Mo", 5.907, 8.786, 8.239], ["Mo", 4.606, 11.181, 8.381], ["Mo", 4.58, 1.892, 8.634], ["Mo", 3.314, 4.288, 8.849], ["Mo", 2.068, 6.678, 9.033], ["Mo", 0.8, 9.095, 9.167], ["Mo", -0.495, 11.486, 9.282], ["Mo", 7.175, 2.183, 9.414], ["Mo", 5.868, 4.557, 9.551], ["Mo", 4.532, 7.022, 9.877], ["Mo", 3.301, 9.361, 10.124], ["Mo", 3.322, 0.053, 10.278], ["Mo", 2.033, 2.445, 10.428], ["Mo", 0.772, 4.849, 10.522], ["Mo", -0.483, 7.246, 10.586], ["Mo", 5.902, 9.572, 10.701], ["Mo", 5.902, 0.263, 10.776], ["Mo", 4.427, 2.816, 11.376], ["Mo", 3.217, 5.185, 11.612], ["Mo", 1.985, 7.574, 11.765], ["Mo", 0.698, 9.953, 11.781], ["Mo", 0.661, 0.612, 11.803], ["Mo", 5.812, 5.52, 11.861], ["Mo", 7.075, 3.043, 11.871], ["Mo", 5.636, 0.984, 13.052], ["Mo", 5.637, 10.274, 13.062], ["Mo", -0.798, 7.874, 13.112], ["Mo", 0.568, 5.528, 13.176], ["Mo", 1.849, 3.161, 13.19], ["Mo", 3.029, 0.738, 13.353], ["Mo", 2.999, 9.988, 13.484], ["Mo", 4.234, 7.578, 13.592], ["Mo", 5.668, 5.089, 14.219], ["Mo", 7.005, 2.774, 14.409], ["Mo", 0.568, 0.396, 14.478], ["Mo", 0.545, 9.716, 14.548], ["Mo", 1.826, 7.332, 14.667], ["Mo", 3.086, 4.922, 14.843], ["Mo", 4.304, 2.539, 15.064], ["Mo", 5.647, 0.079, 15.382], ["Mo", 5.638, 9.401, 15.464], ["Mo", -0.774, 7.022, 15.597], ["Mo", 0.576, 4.643, 15.782], ["Mo", 1.851, 2.232, 15.931], ["Mo", 1.824, 11.532, 16.082], ["Mo", 3.098, 9.119, 16.222], ["Mo", 4.363, 6.75, 16.431], ["Mo", 5.662, 4.346, 16.676], ["Mo", 6.966, 1.945, 16.871], ["Mo", -0.746, 11.259, 17.006], ["Mo", 0.531, 8.867, 17.143], ["Mo", 1.814, 6.465, 17.3], ["Mo", 3.104, 4.066, 17.505], ["Mo", 4.378, 1.662, 17.693], ["Mo", 4.38, 10.965, 17.865], ["Mo", 5.668, 8.569, 18.01], ["Mo", 6.959, 6.178, 18.194], ["Mo", 0.535, 3.782, 18.379], ["Mo", 1.825, 1.374, 18.545], ["Mo", 1.82, 10.68, 18.701], ["Mo", 3.098, 8.284, 18.877], ["Mo", 4.378, 5.896, 19.056], ["Mo", 5.67, 3.495, 19.251], ["Mo", 6.956, 1.083, 19.42], ["Mo", -0.758, 10.401, 19.58], ["Mo", 0.529, 8.004, 19.742], ["Mo", 1.812, 5.603, 19.918], ["Mo", 3.101, 3.207, 20.101], ["Mo", 4.387, 0.803, 20.281], ["Mo", 4.385, 10.119, 20.444], ["Mo", 5.672, 7.725, 20.616], ["Mo", 6.956, 5.33, 20.789], ["Mo", 0.531, 2.927, 20.971], ["Mo", 1.818, 0.524, 21.129], ["Mo", 1.811, 9.846, 21.304], ["Mo", 3.096, 7.449, 21.476], ["Mo", 4.38, 5.05, 21.654], ["Mo", 5.669, 2.648, 21.823]], "upper_crystal": {"fills_the_heights_above_A": 21.912, "vectors_A": [[7.7178, 0.0, 0.0], [-1.2863, 11.7187, 0.0], [1.2863, -2.4002, 0.1729]], "atoms_A": [["Mo", 4.388, 5.891, 19.059]]}}, "notes_on_the_results": {"doubts": ["In the transmission's longer slab r²SCAN leaves a force of 0.14 eV/Å on a relaxed atom."]}, "run_times": ["r²SCAN relaxation between two leads, in our DFT code (186 atoms): 34 s on one H100.", "r²SCAN transmission in our DFT code (280 atoms): 608 s on one H100.", "PBEsol transmission in our DFT code (280 atoms): 631 s on one H100.", "LAK transmission in our DFT code (280 atoms): 650 s on one H100."]}